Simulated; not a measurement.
{"material": "amorphous Si₁O₁.₇₁N₀.₁₉ on In₂AsP", "family": "amorphous insulators on silicon, germanium and other cubic channels", "design": {"channel": "In2AsP", "host": "Si", "guest": null, "share": 0.5, "nitrogen": 0.1}, "what": "one periodic stack of amorphous Si₁O₁.₇₁N₀.₁₉ and In₂AsP(001), with two interfaces", "formula": "In48As20N12O110P20Si58", "method": "A stack is periodic, with two abrupt interfaces on In₂AsP(001), and has no native oxide, interlayer, hydrogen or fixed charge. Both of the channel's faces end in In. The insulator has just enough extra anions to take the electrons of the faces' cut bonds. The channel is an unstrained, ordered cell of eight atoms, and not a random alloy. The insulator was melted and quenched between the faces by the learned potential PET-MAD, with every mass set to 25 u, under restraints that keep the channel whole, its back bonds free of anions, the anions apart and the film unpolarised. Then r²SCAN relaxed it for up to about eight steps at one k-point, with the channel's inner planes held, and lined up the two sides by the potentials at their atoms. The insulator's edges are medians over 6 cells of the glass alone, which PET-MAD quenched and r²SCAN relaxed. They are from PBE0 with 1/ε∞ of exact exchange, in one snapshot of PET-MAD's zero-point and 300 K vibrations. The channel's edges are HSE06's at r²SCAN's lattice, with the valence edge raised as spin–orbit coupling raises r²SCAN's. The code is our DFT code, but for the channel's lattice and spin–orbit shift and the glass's ε∞, which are VASP's.", "check_against_measurements": {"summary": "This method failed its check, against internal photoemission from one group on 12 channels and photoemission from seven groups on silicon. Between channels, a change in the insulator's conduction edge over the channel's valence edge was 0.68 eV off (root mean square), where 0.5 was allowed and predicting no change gives 0.70. A change of insulator was 0.69 eV off for electrons, against 0.64, and 0.87 for holes, against 0.92. Without silica, both were about twice as far off as predicting no change. Against internal photoemission, the conduction edges of insulators other than silica lay 0.5 eV too low on silicon, on average, and 0.5 eV too high on germanium. Barriers for holes were 0.7 eV too high on average, and Al₂O₃'s and HfO₂'s on silicon 0.9 to 2.3 eV too high. Nine of the alloy channels weren't compared, SiGe among them. The channel's gap, which the barrier for electrons subtracts, is unchecked, as are the density, the permittivity and the bonds.", "properties": {}}, "caveats": ["The potential feels no long-range field, and it sets where the ions near the interface end up, and so the interface's dipole. Melting eight pairs again in r²SCAN moved their mean barriers by up to 0.7 eV, and the standard errors leave that out.", "A stack has a gap if r²SCAN gives it over 0.3 eV at its one k-point. The others are averaged in, and the mean is unsound if they are the majority.", "By our own rule, a cell is partly crystallised if its cations' strongest Bragg peak is over half a perfect crystal's. Glassy ones have 0.15 to 0.4 of it, and some lie between.", "The hybrid's gaps of these glasses can miss those of real films by about 2 eV either way. Silica's is 9.9 eV against a measured 8.9 (Afanas'ev and Stesmans, 2000)."], "this_stack": {"electron_barrier_ev": 5.428, "hole_barrier_ev": 2.375, "r2scan_gap_at_one_k_point_ev": 0.092}, "mean_of_all_stacks": {"electron_barrier_ev": 4.874, "hole_barrier_ev": 2.929, "percent_with_a_gap": 50.0}, "partly_crystallised": false, "strongest_bragg_peak_of_the_cations": 0.178, "mean_atom_of_the_channel_faces": {"bonds_to_insulator_anions": 2.25, "bonds_to_insulator_cations": 0.188, "bonds_along_the_face": 0.0, "share_with_under_four_bonds": 0.125}, "largest_force_left_ev_angstrom": 0.088, "quench_ps": 13.8, "structure_from_learned_potential": {"lattice_angstrom": [[12.012, 0.0, 0.0], [0.0, 12.012, 0.0], [0.0, 0.0, 35.079]], "sites_fractional": [["In", 0.0187, 0.9985, 0.4131], ["In", 0.2247, 0.2214, 0.4268], ["In", 0.023, 0.4473, 0.4308], ["In", 0.2661, 0.7803, 0.4281], ["In", 0.4925, 0.0005, 0.4325], ["In", 0.7336, 0.2698, 0.4232], ["In", 0.5021, 0.5303, 0.4386], ["In", 0.7915, 0.7965, 0.4182], ["P", 0.1461, 0.3725, 0.3808], ["As", 0.3855, 0.1295, 0.3828], ["P", 0.1377, 0.869, 0.3766], ["As", 0.3799, 0.6349, 0.3878], ["P", 0.6169, 0.395, 0.3838], ["As", 0.8758, 0.1411, 0.3849], ["P", 0.626, 0.8848, 0.3858], ["As", 0.8879, 0.6172, 0.3895], ["In", 0.0084, 0.2554, 0.3401], ["In", 0.2556, 0.0073, 0.3398], ["In", 0.0017, 0.7435, 0.3412], ["In", 0.2569, 0.5122, 0.3411], ["In", 0.5117, 0.2573, 0.3412], ["In", 0.7492, 0.0079, 0.3418], ["In", 0.5116, 0.7545, 0.3421], ["In", 0.751, 0.509, 0.3426], ["P", 0.125, 0.125, 0.2996], ["As", 0.375, 0.375, 0.2996], ["P", 0.125, 0.625, 0.2996], ["As", 0.375, 0.875, 0.2996], ["P", 0.625, 0.125, 0.2996], ["As", 0.875, 0.375, 0.2996], ["P", 0.625, 0.625, 0.2996], ["As", 0.875, 0.875, 0.2996], ["In", 0.004, 0.0, 0.2568], ["In", 0.246, 0.25, 0.2568], ["In", 0.004, 0.5, 0.2568], ["In", 0.246, 0.75, 0.2568], ["In", 0.504, 0.0, 0.2568], ["In", 0.746, 0.25, 0.2568], ["In", 0.504, 0.5, 0.2568], ["In", 0.746, 0.75, 0.2568], ["P", 0.125, 0.375, 0.214], ["As", 0.375, 0.125, 0.214], ["P", 0.125, 0.875, 0.214], ["As", 0.375, 0.625, 0.214], ["P", 0.625, 0.375, 0.214], ["As", 0.875, 0.125, 0.214], ["P", 0.625, 0.875, 0.214], ["As", 0.875, 0.625, 0.214], ["In", 0.004, 0.25, 0.1712], ["In", 0.246, 0.0, 0.1712], ["In", 0.004, 0.75, 0.1712], ["In", 0.246, 0.5, 0.1712], ["In", 0.504, 0.25, 0.1712], ["In", 0.746, 0.0, 0.1712], ["In", 0.504, 0.75, 0.1712], ["In", 0.746, 0.5, 0.1712], ["P", 0.125, 0.125, 0.1284], ["As", 0.375, 0.375, 0.1284], ["P", 0.125, 0.625, 0.1284], ["As", 0.375, 0.875, 0.1284], ["P", 0.625, 0.125, 0.1284], ["As", 0.875, 0.375, 0.1284], ["P", 0.625, 0.625, 0.1284], ["As", 0.875, 0.875, 0.1284], ["In", 0.0104, 0.992, 0.0851], ["In", 0.2447, 0.2523, 0.0859], ["In", 0.0045, 0.4987, 0.0839], ["In", 0.2444, 0.7512, 0.0846], ["In", 0.4965, 0.0097, 0.0886], ["In", 0.7644, 0.236, 0.0869], ["In", 0.5089, 0.4995, 0.0859], ["In", 0.7531, 0.743, 0.0858], ["P", 0.1257, 0.3682, 0.0404], ["As", 0.3768, 0.1326, 0.0421], ["P", 0.1225, 0.8671, 0.0376], ["As", 0.3929, 0.641, 0.0442], ["P", 0.6477, 0.3752, 0.0483], ["As", 0.9042, 0.1299, 0.042], ["P", 0.626, 0.8837, 0.0521], ["As", 0.8838, 0.6281, 0.0376], ["In", 0.0169, 0.2553, 0.9844], ["In", 0.249, 0.0028, 0.0003], ["In", 0.0232, 0.7304, 0.9871], ["In", 0.2651, 0.4986, 0.0108], ["In", 0.5333, 0.2464, 0.0083], ["In", 0.7508, 0.0021, 0.0134], ["In", 0.4851, 0.8126, 0.0044], ["In", 0.7511, 0.4917, 0.0001], ["N", 0.5226, 0.6134, 0.6605], ["O", 0.143, 0.736, 0.4635], ["O", 0.5187, 0.5076, 0.7315], ["O", 0.3314, 0.1481, 0.4671], ["O", 0.0267, 0.3115, 0.8383], ["Si", 0.7194, 0.6384, 0.5514], ["O", 0.5337, 0.705, 0.9125], ["N", 0.9157, 0.8088, 0.9466], ["Si", 0.4326, 0.5865, 0.8391], ["O", 0.7894, 0.2845, 0.6801], ["O", 0.9509, 0.1255, 0.6171], ["O", 0.8953, 0.9115, 0.447], ["O", 0.9671, 0.539, 0.4722], ["O", 0.387, 0.6694, 0.5459], ["O", 0.3932, 0.8669, 0.666], ["O", 0.667, 0.1405, 0.9848], ["Si", 0.8266, 0.5032, 0.7732], ["O", 0.2021, 0.6237, 0.5831], ["Si", 0.855, 0.8663, 0.6865], ["O", 0.0457, 0.2987, 0.5798], ["O", 0.4328, 0.1786, 0.805], ["O", 0.0243, 0.9928, 0.9281], ["Si", 0.6707, 0.1004, 0.5754], ["O", 0.3406, 0.4943, 0.6261], ["Si", 0.2562, 0.8965, 0.7593], ["Si", 0.2879, 0.812, 0.6447], ["O", 0.499, 0.0491, 0.6884], ["O", 0.4615, 0.2944, 0.867], ["O", 0.0583, 0.2736, 0.4523], ["Si", 0.0651, 0.0027, 0.8048], ["O", 0.8573, 0.4114, 0.7403], ["N", 0.2782, 0.6692, 0.654], ["Si", 0.9242, 0.957, 0.4914], ["Si", 0.1921, 0.5766, 0.8529], ["O", 0.6643, 0.3811, 0.5422], ["O", 0.6315, 0.7778, 0.9743], ["O", 0.8076, 0.4427, 0.9495], ["Si", 0.0934, 0.8924, 0.691], ["O", 0.1777, 0.6244, 0.9729], ["Si", 0.8293, 0.7612, 0.7696], ["O", 0.5342, 0.393, 0.9266], ["Si", 0.2777, 0.7256, 0.5654], ["O", 0.7478, 0.667, 0.9207], ["Si", 0.2632, 0.0328, 0.474], ["O", 0.9545, 0.6007, 0.9369], ["Si", 0.9027, 0.8382, 0.8469], ["O", 0.1836, 0.7073, 0.8414], ["O", 0.3345, 0.1895, 0.5529], ["Si", 0.7739, 0.8907, 0.5605], ["O", 0.1499, 0.1115, 0.5845], ["Si", 0.4229, 0.7676, 0.899], ["Si", 0.9494, 0.58, 0.5153], ["O", 0.8345, 0.9002, 0.5187], ["O", 0.9823, 0.3904, 0.6806], ["N", 0.9813, 0.8169, 0.6835], ["O", 0.1433, 0.1315, 0.9684], ["O", 0.1955, 0.5636, 0.8992], ["O", 0.3317, 0.3145, 0.756], ["Si", 0.3351, 0.9846, 0.8846], ["O", 0.6101, 0.9675, 0.4735], ["O", 0.5589, 0.8507, 0.7127], ["O", 0.4965, 0.5931, 0.7986], ["O", 0.4567, 0.6626, 0.4734], ["O", 0.1511, 0.0598, 0.4469], ["Si", 0.2209, 0.5652, 0.6243], ["O", 0.4413, 0.3976, 0.993], ["Si", 0.8483, 0.0406, 0.6261], ["N", 0.4043, 0.7215, 0.8532], ["O", 0.6884, 0.1762, 0.9132], ["O", 0.0073, 0.6998, 0.5214], ["O", 0.3094, 0.5286, 0.8354], ["Si", 0.4851, 0.1807, 0.697], ["O", 0.1771, 0.8804, 0.6536], ["O", 0.5054, 0.8318, 0.5195], ["O", 0.0857, 0.5156, 0.8363], ["O", 0.5672, 0.2515, 0.6697], ["O", 0.0303, 0.4003, 0.9536], ["O", 0.503, 0.2654, 0.5107], ["N", 0.717, 0.2464, 0.4805], ["O", 0.5176, 0.3764, 0.7908], ["Si", 0.4618, 0.1694, 0.5399], ["O", 0.8537, 0.9424, 0.5929], ["O", 0.3533, 0.2117, 0.6915], ["N", 0.9257, 0.2956, 0.5152], ["O", 0.3339, 0.9282, 0.4542], ["O", 0.0599, 0.1013, 0.8352], ["Si", 0.7612, 0.1476, 0.9497], ["O", 0.8641, 0.9251, 0.8817], ["Si", 0.5599, 0.496, 0.7754], ["Si", 0.5504, 0.3873, 0.8804], ["O", 0.5219, 0.2154, 0.7395], ["Si", 0.4854, 0.1742, 0.8475], ["Si", 0.9024, 0.9362, 0.9262], ["O", 0.1709, 0.8511, 0.7273], ["O", 0.3635, 0.5358, 0.9473], ["O", 0.7474, 0.7612, 0.5669], ["O", 0.376, 0.9127, 0.9791], ["Si", 0.1069, 0.3742, 0.6654], ["Si", 0.6726, 0.3336, 0.6639], ["O", 0.3034, 0.7987, 0.787], ["Si", 0.3958, 0.5909, 0.6528], ["O", 0.9211, 0.7238, 0.8737], ["O", 0.8486, 0.3827, 0.582], ["O", 0.8596, 0.6312, 0.7608], ["O", 0.237, 0.0171, 0.519], ["Si", 0.1173, 0.0894, 0.9244], ["O", 0.1381, 0.2024, 0.5161], ["O", 0.2749, 0.907, 0.8527], ["Si", 0.4499, 0.2724, 0.7733], ["O", 0.3137, 0.7337, 0.9244], ["Si", 0.0472, 0.1167, 0.7296], ["O", 0.5124, 0.5105, 0.866], ["N", 0.7897, 0.8378, 0.7314], ["O", 0.6184, 0.1518, 0.8454], ["Si", 0.6175, 0.3339, 0.5022], ["N", 0.8513, 0.1882, 0.8597], ["Si", 0.2899, 0.7864, 0.8327], ["O", 0.1242, 0.4816, 0.6369], ["Si", 0.6311, 0.6827, 0.943], ["Si", 0.8222, 0.1973, 0.5092], ["Si", 0.4532, 0.9281, 0.702], ["O", 0.2059, 0.7877, 0.5331], ["O", 0.4281, 0.901, 0.9026], ["O", 0.4683, 0.0472, 0.5204], ["O", 0.9278, 0.4496, 0.8861], ["Si", 0.8931, 0.3241, 0.7073], ["O", 0.7098, 0.5506, 0.5859], ["O", 0.674, 0.3482, 0.8684], ["O", 0.3652, 0.946, 0.7367], ["N", 0.817, 0.8084, 0.8117], ["O", 0.0155, 0.8923, 0.8258], ["O", 0.6035, 0.6386, 0.528], ["O", 0.9528, 0.21, 0.7206], ["O", 0.6929, 0.5021, 0.7791], ["O", 0.8694, 0.2179, 0.9573], ["O", 0.7644, 0.1602, 0.5482], ["O", 0.0019, 0.0467, 0.7661], ["O", 0.1648, 0.1847, 0.7347], ["Si", 0.9308, 0.4631, 0.9322], ["Si", 0.4878, 0.6989, 0.5167], ["Si", 0.6765, 0.7885, 0.7058], ["O", 0.5902, 0.4306, 0.4723], ["Si", 0.5926, 0.5586, 0.6966], ["N", 0.9245, 0.1019, 0.4904], ["O", 0.588, 0.5639, 0.9658], ["Si", 0.7213, 0.2156, 0.8694], ["O", 0.8481, 0.9958, 0.6688], ["O", 0.0636, 0.1889, 0.8998], ["Si", 0.9561, 0.3681, 0.556], ["O", 0.7277, 0.0992, 0.6168], ["O", 0.0032, 0.4899, 0.5444], ["O", 0.6673, 0.3518, 0.6178], ["O", 0.2356, 0.0349, 0.9108], ["O", 0.6688, 0.4552, 0.6829], ["O", 0.203, 0.3725, 0.6977], ["N", 0.6555, 0.9703, 0.5545], ["Si", 0.8808, 0.7012, 0.9174], ["Si", 0.0639, 0.1928, 0.608], ["O", 0.311, 0.814, 0.5983], ["O", 0.0467, 0.9054, 0.4996], ["O", 0.1189, 0.2525, 0.6446], ["O", 0.0733, 0.0285, 0.6957], ["O", 0.6673, 0.657, 0.7151], ["Si", 0.5639, 0.9519, 0.5171], ["Si", 0.1022, 0.7807, 0.5043], ["Si", 0.7195, 0.4165, 0.5827], ["Si", 0.0229, 0.2138, 0.493], ["Si", 0.2611, 0.268, 0.7202], ["Si", 0.482, 0.4743, 0.9579], ["O", 0.4087, 0.0843, 0.8686], ["O", 0.8049, 0.0107, 0.9499], ["O", 0.7398, 0.8134, 0.6651], ["O", 0.5525, 0.1651, 0.5745], ["Si", 0.9794, 0.4352, 0.8439], ["O", 0.8165, 0.5974, 0.522], ["Si", 0.988, 0.1954, 0.8589], ["O", 0.8886, 0.469, 0.8119], ["Si", 0.2571, 0.617, 0.9355], ["Si", 0.216, 0.1288, 0.545], ["O", 0.1907, 0.9823, 0.787]]}, "structure_after_r2scan": {"lattice_angstrom": [[12.012, 0.0, 0.0], [0.0, 12.012, 0.0], [0.0, 0.0, 35.079]], "sites_fractional": [["In", 0.9953, 0.9816, 0.4141], ["In", 0.1923, 0.2104, 0.4313], ["In", 0.9996, 0.4452, 0.432], ["In", 0.2615, 0.7507, 0.4383], ["In", 0.4413, 0.0232, 0.4424], ["In", 0.7222, 0.2601, 0.4255], ["In", 0.4785, 0.5223, 0.4377], ["In", 0.7655, 0.7813, 0.4156], ["P", 0.1341, 0.3713, 0.385], ["As", 0.3629, 0.1352, 0.385], ["P", 0.1328, 0.859, 0.382], ["As", 0.3705, 0.635, 0.3863], ["P", 0.6127, 0.3943, 0.3858], ["As", 0.8659, 0.1355, 0.3854], ["P", 0.6087, 0.8906, 0.3879], ["As", 0.8837, 0.615, 0.389], ["In", 0.0027, 0.2504, 0.3414], ["In", 0.2445, 0.9969, 0.3421], ["In", 0.0012, 0.7435, 0.3419], ["In", 0.2496, 0.5047, 0.3418], ["In", 0.5064, 0.2533, 0.343], ["In", 0.7407, 0.9993, 0.3425], ["In", 0.5113, 0.7559, 0.3425], ["In", 0.7479, 0.5046, 0.343], ["P", 0.125, 0.125, 0.2996], ["As", 0.375, 0.375, 0.2996], ["P", 0.125, 0.625, 0.2996], ["As", 0.375, 0.875, 0.2996], ["P", 0.625, 0.125, 0.2996], ["As", 0.875, 0.375, 0.2996], ["P", 0.625, 0.625, 0.2996], ["As", 0.875, 0.875, 0.2996], ["In", 0.004, 0.0, 0.2568], ["In", 0.246, 0.25, 0.2568], ["In", 0.004, 0.5, 0.2568], ["In", 0.246, 0.75, 0.2568], ["In", 0.504, 0.0, 0.2568], ["In", 0.746, 0.25, 0.2568], ["In", 0.504, 0.5, 0.2568], ["In", 0.746, 0.75, 0.2568], ["P", 0.125, 0.375, 0.214], ["As", 0.375, 0.125, 0.214], ["P", 0.125, 0.875, 0.214], ["As", 0.375, 0.625, 0.214], ["P", 0.625, 0.375, 0.214], ["As", 0.875, 0.125, 0.214], ["P", 0.625, 0.875, 0.214], ["As", 0.875, 0.625, 0.214], ["In", 0.004, 0.25, 0.1712], ["In", 0.246, 0.0, 0.1712], ["In", 0.004, 0.75, 0.1712], ["In", 0.246, 0.5, 0.1712], ["In", 0.504, 0.25, 0.1712], ["In", 0.746, 0.0, 0.1712], ["In", 0.504, 0.75, 0.1712], ["In", 0.746, 0.5, 0.1712], ["P", 0.125, 0.125, 0.1284], ["As", 0.375, 0.375, 0.1284], ["P", 0.125, 0.625, 0.1284], ["As", 0.375, 0.875, 0.1284], ["P", 0.625, 0.125, 0.1284], ["As", 0.875, 0.375, 0.1284], ["P", 0.625, 0.625, 0.1284], ["As", 0.875, 0.875, 0.1284], ["In", 0.0094, 0.993, 0.0846], ["In", 0.2426, 0.2536, 0.0852], ["In", 0.0041, 0.4977, 0.0834], ["In", 0.2417, 0.7521, 0.0837], ["In", 0.4956, 0.0098, 0.0877], ["In", 0.761, 0.2379, 0.0865], ["In", 0.504, 0.5021, 0.0857], ["In", 0.7511, 0.7442, 0.0857], ["P", 0.1158, 0.3621, 0.0397], ["As", 0.3674, 0.1263, 0.0417], ["P", 0.1123, 0.862, 0.0373], ["As", 0.3846, 0.6371, 0.043], ["P", 0.635, 0.3697, 0.049], ["As", 0.8964, 0.1269, 0.0415], ["P", 0.6188, 0.8774, 0.051], ["As", 0.8751, 0.6236, 0.0384], ["In", 0.999, 0.2435, 0.9823], ["In", 0.2346, 0.9985, 0.9989], ["In", 0.007, 0.7221, 0.9863], ["In", 0.2547, 0.4928, 0.0108], ["In", 0.5218, 0.2406, 0.0077], ["In", 0.7436, 0.9966, 0.0128], ["In", 0.4738, 0.8076, 0.0034], ["In", 0.737, 0.4894, 0.0021], ["N", 0.4732, 0.5883, 0.6611], ["O", 0.1118, 0.7078, 0.4618], ["O", 0.4786, 0.4698, 0.7299], ["O", 0.3002, 0.1244, 0.4708], ["O", 0.9992, 0.3004, 0.8403], ["Si", 0.6677, 0.6206, 0.5502], ["O", 0.5123, 0.6876, 0.9109], ["N", 0.8903, 0.7963, 0.9481], ["Si", 0.3988, 0.5675, 0.8372], ["O", 0.7418, 0.2633, 0.6809], ["O", 0.9063, 0.1027, 0.6203], ["O", 0.8586, 0.9053, 0.4457], ["O", 0.8991, 0.5004, 0.4718], ["O", 0.3402, 0.6507, 0.5472], ["O", 0.3414, 0.8452, 0.6647], ["O", 0.6545, 0.1338, 0.9864], ["Si", 0.7827, 0.4774, 0.7748], ["O", 0.1526, 0.5987, 0.5823], ["Si", 0.8058, 0.8391, 0.689], ["O", 0.9915, 0.2851, 0.5845], ["O", 0.3962, 0.1531, 0.8078], ["O", 0.0003, 0.9775, 0.9298], ["Si", 0.6296, 0.0837, 0.5774], ["O", 0.2916, 0.4689, 0.625], ["Si", 0.217, 0.8793, 0.7583], ["Si", 0.236, 0.7878, 0.6443], ["O", 0.4486, 0.0315, 0.684], ["O", 0.4335, 0.279, 0.8679], ["O", 0.0263, 0.2664, 0.4554], ["Si", 0.0309, 0.9877, 0.8045], ["O", 0.8131, 0.3833, 0.7429], ["N", 0.2314, 0.6445, 0.6531], ["Si", 0.8864, 0.9426, 0.4906], ["Si", 0.1589, 0.5654, 0.8537], ["O", 0.6141, 0.3633, 0.542], ["O", 0.6133, 0.766, 0.9724], ["O", 0.791, 0.4284, 0.9533], ["Si", 0.0451, 0.866, 0.693], ["O", 0.1589, 0.6184, 0.974], ["Si", 0.7837, 0.7384, 0.7709], ["O", 0.5095, 0.3826, 0.926], ["Si", 0.2261, 0.7026, 0.5652], ["O", 0.7278, 0.6499, 0.9213], ["Si", 0.2212, 0.0147, 0.4787], ["O", 0.9332, 0.5888, 0.9387], ["Si", 0.8761, 0.8206, 0.8471], ["O", 0.1557, 0.697, 0.8434], ["O", 0.2914, 0.1772, 0.557], ["Si", 0.7321, 0.8736, 0.5599], ["O", 0.1036, 0.0997, 0.5873], ["Si", 0.4016, 0.7495, 0.8966], ["Si", 0.8975, 0.5559, 0.5136], ["O", 0.7975, 0.8877, 0.519], ["O", 0.9349, 0.3712, 0.6828], ["N", 0.932, 0.7896, 0.6901], ["O", 0.1238, 0.118, 0.9676], ["O", 0.1657, 0.5518, 0.9004], ["O", 0.2833, 0.283, 0.7584], ["Si", 0.3135, 0.967, 0.885], ["O", 0.5585, 0.9646, 0.4782], ["O", 0.5108, 0.8347, 0.7107], ["O", 0.4551, 0.5656, 0.7957], ["O", 0.3985, 0.6525, 0.4738], ["O", 0.1147, 0.0518, 0.4513], ["Si", 0.1726, 0.5413, 0.6235], ["O", 0.428, 0.3904, 0.9946], ["Si", 0.8043, 0.016, 0.6278], ["N", 0.3778, 0.7044, 0.8513], ["O", 0.6601, 0.1683, 0.9144], ["O", 0.957, 0.6763, 0.5143], ["O", 0.2739, 0.5129, 0.8365], ["Si", 0.4365, 0.1616, 0.6956], ["O", 0.1231, 0.8507, 0.6546], ["O", 0.4635, 0.8133, 0.5218], ["O", 0.0492, 0.5082, 0.8378], ["O", 0.5201, 0.2402, 0.6715], ["O", 0.0123, 0.3905, 0.954], ["O", 0.4656, 0.2309, 0.5121], ["N", 0.6787, 0.2315, 0.4813], ["O", 0.4731, 0.3468, 0.7905], ["Si", 0.4181, 0.1487, 0.5448], ["O", 0.8098, 0.919, 0.5942], ["O", 0.3057, 0.1967, 0.6909], ["N", 0.8841, 0.2787, 0.5177], ["O", 0.2951, 0.9119, 0.4609], ["O", 0.0292, 0.0876, 0.8346], ["Si", 0.7409, 0.1376, 0.9485], ["O", 0.837, 0.9077, 0.8823], ["Si", 0.5175, 0.4643, 0.774], ["Si", 0.5219, 0.3738, 0.8795], ["O", 0.4703, 0.181, 0.7397], ["Si", 0.4572, 0.1583, 0.8487], ["Si", 0.8781, 0.9221, 0.926], ["O", 0.1279, 0.8292, 0.7286], ["O", 0.3364, 0.5194, 0.9494], ["O", 0.698, 0.7445, 0.5641], ["O", 0.3653, 0.911, 0.9801], ["Si", 0.0597, 0.3556, 0.6676], ["Si", 0.6284, 0.317, 0.6637], ["O", 0.2691, 0.7834, 0.786], ["Si", 0.3487, 0.5658, 0.6511], ["O", 0.9011, 0.7097, 0.875], ["O", 0.7991, 0.3775, 0.5815], ["O", 0.8081, 0.607, 0.7625], ["O", 0.189, 0.0048, 0.5234], ["Si", 0.0946, 0.0719, 0.9238], ["O", 0.0986, 0.1949, 0.5193], ["O", 0.2546, 0.8939, 0.8519], ["Si", 0.404, 0.2421, 0.7738], ["O", 0.296, 0.7171, 0.9243], ["Si", 0.0008, 0.0938, 0.729], ["O", 0.4802, 0.4954, 0.8649], ["N", 0.736, 0.8132, 0.7335], ["O", 0.5905, 0.138, 0.8464], ["Si", 0.5715, 0.3109, 0.5022], ["N", 0.8243, 0.1744, 0.8624], ["Si", 0.2627, 0.7725, 0.8317], ["O", 0.0766, 0.4605, 0.6383], ["Si", 0.6091, 0.6692, 0.9416], ["Si", 0.7823, 0.1804, 0.5109], ["Si", 0.4054, 0.9107, 0.6988], ["O", 0.1552, 0.762, 0.5322], ["O", 0.4067, 0.8821, 0.9022], ["O", 0.415, 0.0217, 0.5293], ["O", 0.8984, 0.4378, 0.8875], ["Si", 0.8459, 0.3008, 0.7081], ["O", 0.6501, 0.5359, 0.5854], ["O", 0.6463, 0.3357, 0.8681], ["O", 0.3213, 0.9317, 0.7345], ["N", 0.7887, 0.7876, 0.813], ["O", 0.9867, 0.8776, 0.8271], ["O", 0.5543, 0.6187, 0.5247], ["O", 0.9043, 0.1851, 0.7205], ["O", 0.6495, 0.4704, 0.7815], ["O", 0.8513, 0.2041, 0.9563], ["O", 0.7218, 0.145, 0.5499], ["O", 0.961, 0.0271, 0.767], ["O", 0.1176, 0.1619, 0.7337], ["Si", 0.9103, 0.4518, 0.933], ["Si", 0.4379, 0.6831, 0.5174], ["Si", 0.6253, 0.7651, 0.7066], ["O", 0.5257, 0.4031, 0.4731], ["Si", 0.5463, 0.5346, 0.6962], ["N", 0.8883, 0.0876, 0.4925], ["O", 0.5646, 0.5543, 0.966], ["Si", 0.6935, 0.203, 0.8696], ["O", 0.8023, 0.967, 0.67], ["O", 0.0402, 0.1711, 0.8996], ["Si", 0.9094, 0.3551, 0.5576], ["O", 0.686, 0.079, 0.6189], ["O", 0.9592, 0.4751, 0.5442], ["O", 0.6218, 0.3332, 0.6177], ["O", 0.2121, 0.0109, 0.9126], ["O", 0.6326, 0.4407, 0.6815], ["O", 0.1548, 0.3552, 0.7005], ["N", 0.6137, 0.9538, 0.5567], ["Si", 0.8594, 0.6879, 0.9182], ["Si", 0.0148, 0.1765, 0.6109], ["O", 0.2546, 0.7924, 0.5979], ["O", 0.0073, 0.8821, 0.4965], ["O", 0.0707, 0.2325, 0.648], ["O", 0.0251, 0.0022, 0.6962], ["O", 0.6086, 0.636, 0.718], ["Si", 0.5165, 0.9358, 0.5213], ["Si", 0.0579, 0.7554, 0.5008], ["Si", 0.6682, 0.4021, 0.5823], ["Si", 0.9844, 0.2026, 0.4948], ["Si", 0.2138, 0.2471, 0.7207], ["Si", 0.4611, 0.464, 0.9577], ["O", 0.3868, 0.0718, 0.8739], ["O", 0.7824, 0.9998, 0.9498], ["O", 0.6941, 0.7836, 0.6667], ["O", 0.5107, 0.1476, 0.5787], ["Si", 0.9464, 0.4225, 0.8445], ["O", 0.7669, 0.5749, 0.523], ["Si", 0.9604, 0.1816, 0.859], ["O", 0.8508, 0.4497, 0.8134], ["Si", 0.2332, 0.6042, 0.9353], ["Si", 0.1718, 0.1183, 0.5485], ["O", 0.1554, 0.966, 0.7868]]}, "definitions": "The barrier for holes is the channel's valence edge less the insulator's, and that for electrons is the insulator's conduction edge less the channel's. By our own rule, the glass's valence edge passes over one filled level for every 20 anions, which in oxides usually puts it 0.2 to 0.7 eV under the highest, and with nitrogen can put it further. Its conduction edge passes over up to as many empty levels that are spread over fewer than ten atoms.", "run_times": ["r²SCAN and HSE06 on the channel's crystal in our DFT code (8 atoms): 118 s on 16 vCPUs (AMD EPYC).", "melt, quench and vibrations of the glass with PET-MAD, 6 runs (119 atoms): 1,652 to 2,579 s each on 4 vCPUs (AMD EPYC).", "r²SCAN relaxation of the glass in our DFT code, 6 runs (119 atoms): 101 to 241 s each on 16 vCPUs (AMD EPYC, Intel Xeon).", "levels of the glass in our DFT code, once with HSE06 and twice with dielectric-dependent PBE0, 6 runs (119 atoms): 208 to 285 s each on 16 vCPUs (AMD EPYC).", "melt and quench of the insulator on the channel with PET-MAD, 10 runs (268 atoms): 593 to 1,641 s each on 16 vCPUs (AMD EPYC, Intel Xeon).", "r²SCAN relaxation of the stack in our DFT code, 10 runs (268 atoms): 239 to 517 s each on 16 vCPUs (AMD EPYC, Intel Xeon)."]}